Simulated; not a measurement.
{"reaction": "Si(NMe2)3(SMe) → Si(NMe2)3 + SMe", "what": "Loss of SMe from tris(dimethylamino)(methanethiolato)silane as a radical, in the gas", "ligands": {"NMe2": "dimethylamido", "SMe": "methanethiolato"}, "about": "Each species is calculated as one uncharged molecule in vacuum, in its lowest form found, whatever its form in a real solid, liquid or vapour. Molecules are chosen to fill series, and some have never been made.", "series": ["Loss of SMe from M(NMe2)3(SMe) as a radical, in the gas", "Loss of X from Si(NMe2)3X as a radical, in the gas", "Loss of SMe from Si(SMe)Z3 as a radical, in the gas"], "method": {"program": "The DFT code, in Gaussian basis sets, with all electrons and scalar relativity (X2C).", "structures": "Shapes, conformers and spins were searched with the learned potential OrbMol-v2. The lowest few of each spin were then relaxed in PBE0-D3(BJ), which also gave the harmonic vibrations. That used x2c-TZVPPall on C and H, and the energies' basis on other atoms.", "energies": "Single points on those structures, each with a search for lower electronic states, in x2c-TZVPPall (quadruple zeta from K on) with added diffuse functions, and with no counterpoise correction. Open shells are unrestricted, and so is a singlet where that lowers it. Each species has the spin that is lowest in ωB97M-V, which is the main method. ωB97M(2) is a double hybrid.", "CCSD(T)": "On restricted Hartree–Fock orbitals, in x2c-TZVPPall, plus MP2's change on going to x2c-QZVPPall with added diffuse functions. Hf to Hg instead have cc-pwCVTZ-PP and cc-pwCVQZ-PP, with core potentials. The valence is correlated, with any shells just under it, and the rest is frozen. It isn't extrapolated to a complete basis.", "thermal_terms": "An ideal gas at 1 bar, of rigid rotors with PBE0-D3(BJ)'s unscaled harmonic vibrations. The entropy of modes under about 100 cm⁻¹ is damped by Grimme's formula. Only one conformer counts, so entropies and free energies of floppy molecules are rough. All the methods share these terms, and the spin–orbit shift.", "charges_and_bond_orders": "Intrinsic charges and spin populations come from the DFT code's own form of intrinsic atomic orbitals, and bond orders are Wiberg–Mayer indices in similar orbitals.", "spin_orbit_coupling": "Only degenerate radicals' first-order lowering is counted, from their PBE0 orbitals, or for a free atom from the DFT code's built-in PBE atom."}, "check_against_measurements": "This reaction counts as unchecked, as the check had too few cases like it. On 36 measured main-group bond enthalpies (nearly all to H, halogens or alkyls, and none of them to Ga or In), ωB97M-V is off by a mean of 10 kJ/mol (3.1%), and passes the marks that were set beforehand.", "check_of_the_search": "Of 139 random reactions that were searched again, with 2.5 times the effort and other random starts, 0 of 263 species and 2 of 32 saddles came out over 4 kJ/mol lower. The largest fall in a barrier was 41 kJ/mol (13%). The reaction enthalpies moved by a mean of 0.1 kJ/mol (0.04%). That leaves out 1 whose repeat hadn't ended.", "products_less_reactants": {"enthalpy_at_298_K_kJ_per_mol": {"ωB97M-V": 385.8, "PBE0-D3(BJ)": 365.4, "r²SCAN-D4": 352.9, "ωB97M(2)": 382.7, "CCSD(T)": 377.7}, "agreement": "The 5 values agree on its sign. They span 33 kJ/mol, or 9% of ωB97M-V's.", "its_parts_kJ_per_mol": {"ωB97M-V electronic energy": 400.5, "spin–orbit shift": -2.2, "PBE0-D3(BJ) zero-point energy": -15.6, "heating to 298 K": 3.2}, "PBE0-D3(BJ)_entropy_at_298_K_J_per_mol_K": 188, "ωB97M-V_Gibbs_energy_at_1_bar_kJ_per_mol": {"298 K": 330, "500 K": 291, "700 K": 253}, "D3(BJ)_dispersion's_part_of_PBE0's_value_kJ_per_mol": 23.4}, "the_broken_bond_in_PBE0-D3(BJ)": {"ligand": "SMe", "distances_Å": {"Si–S": 2.15}, "bond_order": 0.86, "relaxed_force_constant_N_per_m": 215, "ligand's_intrinsic_charge_e": -0.26, "ligand's_Bader_charge_e": -0.72, "electronic_energy_to_part_the_unrelaxed_fragments_kJ_per_mol": 386, "their_relaxation_afterwards_kJ_per_mol": {"the rest": -5, "the ligand": -1}}, "ceilings_on_the_rate": {"method": "A rough ceiling, as no path was searched: the equilibrium constant, times the rate at which the two products would rejoin if every collision of hard spheres 5 Å across did so, and at most kT/h. A barrier to rejoining, a change of spin or the need to line up makes the real rate lower, perhaps by powers of ten. It's the forward rate alone, in the high-pressure limit, so a small molecule at a reactor's pressure can be far slower, and a surface far faster. The rates aren't checked against measurements, and an error of 10 kJ/mol changes one 8-fold at 300 °C. The methods share their entropies, whose error can be tenfold too, and isn't in the spread.", "200 °C": {"log10_of_the_rate_per_s": {"ωB97M-V": -22.9, "PBE0-D3(BJ)": -20.6, "r²SCAN-D4": -19.3, "ωB97M(2)": -22.5, "CCSD(T)": -22.0}, "spread_across_methods_in_powers_of_ten": 3.6, "in_ωB97M-V": {"set_by": "the products' parting", "ΔH_kJ_per_mol": 385, "log10_of_the_prefactor_of_exp(−ΔH/RT)_per_s": 19.6}}, "300 °C": {"log10_of_the_rate_per_s": {"ωB97M-V": -15.5, "PBE0-D3(BJ)": -13.6, "r²SCAN-D4": -12.5, "ωB97M(2)": -15.2, "CCSD(T)": -14.8}, "spread_across_methods_in_powers_of_ten": 3.0, "in_ωB97M-V": {"set_by": "the products' parting", "ΔH_kJ_per_mol": 384, "log10_of_the_prefactor_of_exp(−ΔH/RT)_per_s": 19.5}}, "400 °C": {"log10_of_the_rate_per_s": {"ωB97M-V": -10.3, "PBE0-D3(BJ)": -8.7, "r²SCAN-D4": -7.8, "ωB97M(2)": -10.1, "CCSD(T)": -9.7}, "spread_across_methods_in_powers_of_ten": 2.6, "in_ωB97M-V": {"set_by": "the products' parting", "ΔH_kJ_per_mol": 383, "log10_of_the_prefactor_of_exp(−ΔH/RT)_per_s": 19.4}}}, "species": [{"species": "Si(NMe2)3(SMe)", "name": "tris(dimethylamino)(methanethiolato)silane", "formula": "C7H21N3SSi", "spin": "singlet", "starts_relaxed": {"by the learned potential": 32, "by DFT, until clearly higher": 2}, "in_PBE0-D3(BJ)": {"bonds_to_the_centre": [{"ligand": "NMe2", "count": 3, "distances_Å": {"Si–N": 1.719}, "bond_order": 0.81, "relaxed_force_constant_N_per_m": 412, "ligand's_intrinsic_charge_e": -0.36}, {"ligand": "SMe", "count": 1, "distances_Å": {"Si–S": 2.15}, "bond_order": 0.86, "relaxed_force_constant_N_per_m": 215, "ligand's_intrinsic_charge_e": -0.26}], "angles_degrees": {"N–Si–N": [105, 111, 114], "N–Si–S": [103, 109, 115]}, "centre's_charge_e": {"intrinsic": 1.32, "Bader": 3.06}, "dipole_moment_D": 1.7, "highest_filled_level_eV": -5.97, "orbital_gap_eV": 5.69, "zero_point_energy_kJ_per_mol": 759.1, "entropy_at_298_K_J_per_mol_K": 566, "strongest_harmonic_infrared_bands_[cm⁻¹,km/mol]": [[1025, 395], [1242, 145], [2978, 309], [2985, 287], [3019, 275]], "atoms_Å": "Si 0.000 0.000 0.000; C 0.449 -1.253 -2.448; N 0.893 -0.964 -1.109; C 2.293 -1.236 -0.912; H 0.568 -2.320 -2.679; H 1.020 -0.694 -3.201; H -0.605 -1.000 -2.568; H 2.932 -0.617 -1.557; H 2.518 -2.286 -1.137; H 2.576 -1.048 0.124; C 1.751 0.773 2.052; N 0.683 -0.064 1.569; C 0.372 -1.158 2.454; H 1.485 1.235 3.011; H 2.678 0.203 2.210; H 1.966 1.572 1.342; H -0.477 -1.728 2.076; H 1.218 -1.849 2.572; H 0.108 -0.788 3.453; C -2.733 0.182 0.388; N -1.608 -0.588 -0.083; C -1.938 -1.973 -0.311; H -2.450 1.226 0.520; H -3.561 0.140 -0.331; H -3.112 -0.196 1.347; H -2.687 -2.076 -1.107; H -1.052 -2.536 -0.600; H -2.358 -2.440 0.591; C -0.539 2.072 -2.164; S -0.001 2.106 -0.432; H -1.469 1.515 -2.271; H 0.226 1.640 -2.806; H -0.711 3.105 -2.465"}}, {"species": "Si(NMe2)3", "name": "tris(dimethylamido)silicon", "formula": "C6H18N3Si", "spin": "doublet", "⟨S²⟩_in_ωB97M-V": 0.752, "starts_relaxed": {"by the learned potential": 32, "by DFT, until clearly higher": 1}, "in_PBE0-D3(BJ)": {"bonds_to_the_centre": [{"ligand": "NMe2", "count": 3, "distances_Å": {"Si–N": 1.728}, "bond_order": 0.89, "relaxed_force_constant_N_per_m": 370, "ligand's_intrinsic_charge_e": -0.33}], "angles_degrees": {"N–Si–N": [108, 110]}, "centre's_charge_e": {"intrinsic": 1.02, "Bader": 2.32}, "centre's_intrinsic_spin_population": 0.68, "dipole_moment_D": 0.96, "highest_filled_level_eV": -4.45, "orbital_gap_eV": 3.3, "zero_point_energy_kJ_per_mol": 650.1, "entropy_at_298_K_J_per_mol_K": 510, "strongest_harmonic_infrared_bands_[cm⁻¹,km/mol]": [[1016, 439], [1243, 182], [1325, 171], [2982, 630], [3016, 274]], "atoms_Å": "Si 0.000 0.000 0.000; C -2.294 -1.256 -1.024; N -1.234 -1.208 -0.052; C -1.082 -2.426 0.703; H -3.261 -1.434 -0.537; H -2.355 -0.309 -1.560; H -2.146 -2.060 -1.758; H -0.238 -2.343 1.391; H -0.901 -3.293 0.054; H -1.980 -2.638 1.297; C 0.064 0.941 -2.590; N -0.280 1.191 -1.214; C -0.769 2.521 -0.964; H -0.813 1.019 -3.247; H 0.477 -0.064 -2.700; H 0.816 1.653 -2.955; H -0.973 2.652 0.098; H -1.700 2.715 -1.516; H -0.042 3.284 -1.272; C 1.098 1.516 2.009; N -0.021 0.727 1.562; C -1.047 0.552 2.556; H 1.855 1.578 1.225; H 1.572 1.080 2.899; H 0.791 2.539 2.265; H -0.662 0.051 3.454; H -1.862 -0.047 2.151; H -1.459 1.520 2.874"}}, {"species": "SMe", "name": "methanethiyl radical", "formula": "CH3S", "smiles": "C[S]", "spin": "doublet", "⟨S²⟩_in_ωB97M-V": 0.753}], "run_times": ["search over shapes, conformers and spins, with the learned potential OrbMol-v2, 3 runs (5 to 33 atoms): 11 to 165 s each on 4 vCPUs (AMD EPYC, Intel Xeon).", "PBE0-D3(BJ) relaxations and vibrations, in the DFT code, 2 runs (28 to 33 atoms): 95 to 271 s each on 16 vCPUs (AMD EPYC).", "single points in four functionals, with PBE0's charges and bond orders, in the DFT code, 2 runs (28 to 33 atoms): 55 to 181 s each on 16 vCPUs (AMD EPYC).", "PBE0-D3(BJ) relaxations and vibrations, in the DFT code (5 atoms): 32 s on 4 vCPUs (AMD EPYC).", "single points in four functionals, with PBE0's charges and bond orders, in the DFT code (5 atoms): 24 s on 4 vCPUs (AMD EPYC).", "CCSD(T) in a triple-zeta basis, and MP2 in a quadruple-zeta one, in the DFT code, 2 runs (28 to 33 atoms): 60 to 63 s each on one H200.", "CCSD(T) in a triple-zeta basis, and MP2 in a quadruple-zeta one, in the DFT code (5 atoms): 15 s on 4 vCPUs (AMD EPYC).", "PBE0-D3(BJ) single points of the two unrelaxed fragments, in the DFT code (28 atoms): 12 s on 8 vCPUs (AMD EPYC)."]}